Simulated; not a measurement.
{"formula": "LiTaF6", "space_group": "Fm-3m", "property": "effective masses", "method": {"name": "r²SCAN without spin–orbit coupling or phonons, as the bare bands' conductivity masses, averaged over each edge's carriers at 300 K", "program": "The DFT code and BoltzTraP2 26.3.1"}, "notes": ["The distance to the next band is the least at one k-point, among the states within 0.1 eV of the edge.", "Spin–orbit coupling on its heavy atoms can change the masses markedly.", "The remaining notes are on the crystal's structure and ground state.", "The gap of a halide in r²SCAN is typically 25 to 35% too narrow, by our tests.", "With spin–orbit coupling a gap in r²SCAN is usually too narrow, so it needn't be nearer the real one than the gap without."], "caution": "Some of these results are doubtful; see the notes after them.", "values": {"electron_mass_mₑ": 11, "electron_density_of_states_mass_mₑ": 25, "effective_density_of_conduction_states_at_300_K_per_cm3": 3.1e+21, "conduction_bottom_at": "Γ", "distance_to_the_next_conduction_band_eV": 0.0, "hole_mass_mₑ": 4.3, "hole_density_of_states_mass_mₑ": 19, "effective_density_of_valence_states_at_300_K_per_cm3": 2e+21, "valence_top_at": "Γ", "distance_to_the_next_valence_band_eV": 0.0}, "structure": {"cell": {"a": 7.823}, "sites": [["Li", "4a", 0, 0, 0], ["Ta", "4b", 0.5, 0.5, 0.5], ["F", "24e", 0.2566, 0, 0]], "relaxed_in": "r²SCAN", "starting_structure": "a calculated one from the Alexandria database"}, "ground_state": {"method": "r²SCAN", "program": "dft", "energy_above_hull_meV_per_atom": 0, "magnetic_order": "none"}, "notes_on_the_results": {"notes": ["Three bands meet at the conduction bottom, to within 5 meV.", "Three bands meet at the valence top, to within 5 meV."], "on_the_method": {"known_error": "We have no test on bands as narrow as its electrons' and holes', whose masses depend strongly on the functional, and whose real carriers often hop as small polarons."}}, "run_times": {"this_property": ["r²SCAN single point with band energies, 4 runs (8 atoms, 4×4×4 k-mesh): from 5 s (bands at 1 k-point) to 8 s (bands at 117 k-points) on 4 vCPUs (Intel Xeon), summing to 26 s.", "r²SCAN single point with band energies, 2 runs (8 atoms, 4×4×4 k-mesh, bands at 320 k-points): 6 to 7 s each on 16 vCPUs (Intel Xeon).", "BoltzTraP2, band interpolation and Boltzmann transport (8 atoms, 7 bands, 223 irreducible k-points): 10 s on 4 vCPUs (AMD EPYC).", "Together these used 5.9 vCPU-minutes."]}}